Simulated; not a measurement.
{"formula": "RhPTe", "space_group": "P2_13", "property": "relaxed structure and formation energy", "method": {"name": "r²SCAN", "program": "dft", "known_error": "On compounds other than oxides and halides in our tests, it missed measured formation enthalpies by 0.06 eV per atom and volumes by 1.6% on average. Its competing phases and elements may have used any of our builds. Put on one zero, their energies agreed within 0.13 meV per atom in nine of ten, but about one magnetic run in fifty ended in another state."}, "notes": ["A learned potential took the relaxation's first steps, and DFT finished it. No distortion of lower symmetry was looked for, except any that an order of spins or orbitals brings, so the crystal may be unstable against one.", "The values with spin–orbit coupling rest on a further run, with no atom moved. All the others leave it out.", "The hull is built from a list of measured and predicted phases of these elements, in the same method. Most of those were relaxed by a learned potential and then loosely by DFT, which in a few left the potential's cell as it was.", "In our tests the cohesive energies of 22 transition metals missed by 0.4 eV per atom on average, and a compound carries its elements' errors in proportion.", "The formation energy is relative to fcc Rh, black P (measured enthalpies usually start from red P or else from white P, which lies higher) and trigonal Te."], "caution": "Some of these results are doubtful; see the notes after them.", "values": {"formation_energy_eV_per_atom": -0.583, "energy_above_hull_meV_per_atom": 27, "cohesive_energy_eV_per_atom": 4.28, "band_gap_eV": 0.89, "gap_is_direct": false, "least_direct_gap_eV": 1.29, "density_g_per_cm3": 7.79, "volume_Å3_per_atom": 18.59, "magnetic_order": "none", "formation_energy_with_spin_orbit_eV_per_atom": -0.576, "band_gap_with_spin_orbit_eV": 0.8, "least_direct_gap_with_spin_orbit_eV": 1.2, "dimensions_of_bonding": 3, "is_polar": false, "nearest_neighbours_Å": {"Rh–P": 2.43, "P–Te": 2.51}, "neighbours": {"Rh": "3 P at 2.43 Å and 3 Te at 2.64 Å [RhP₃Te₃ octahedron, angles 85 to 100°]", "P": "3 Rh at 2.43 Å and 1 Te at 2.51 Å", "Te": "1 P at 2.51 Å and 3 Rh at 2.64 Å"}, "lowest_mixture_of_other_formulas": [{"formula": "RhP2", "space_group": "P2_1/c", "share_of_atoms": 0.5, "formation_energy_eV_per_atom": -0.741, "structure_is_from": "the Materials Project"}, {"formula": "RhTe2", "space_group": "C2/m", "share_of_atoms": 0.5, "formation_energy_eV_per_atom": -0.469, "structure_is_by_analogy": true}], "energy_above_that_mixture_meV_per_atom": 22}, "structure": {"cell": {"a": 6.065}, "sites": [["Rh", "4a", 0.0192, 0.0192, 0.0192], ["P", "4a", 0.6185, 0.6185, 0.6185], ["Te", "4a", 0.3796, 0.3796, 0.3796]], "relaxed_in": "r²SCAN", "before_relaxation": {"source": "a calculated one from the Alexandria database", "space_group": "P2_13", "cell": {"a": 6.088}, "sites": [["Rh", "4a", 0.0202, 0.0202, 0.0202], ["P", "4a", 0.619, 0.619, 0.619], ["Te", "4a", 0.3787, 0.3787, 0.3787]]}}, "notes_on_the_results": {"notes": ["Through its 3 P, Rh shares corners with 6 Rh (Rh–P–Rh 117°). That count leaves out Te.", "The crystal lies 27 meV per atom above another structure of this formula, one from Alexandria in space group Pbca. That structure has a formation energy of −0.610 eV per atom and 19.0 Å³ per atom, and is listed with 24 atoms in its primitive cell. On its own mesh of k-points, that structure's gap is 0.8 eV in r²SCAN (a full calculation, which looks between those k-points, may find it up to 1 eV narrower, or closed).", "The RhTe₂ in the mixture lies 37 meV per atom below a measured form, which is in space group Pa-3 (COD 4124648).", "The relaxed crystal is itself among the listed phases, one built by analogy with a form of RhPSe.", "No moments survive from a start with parallel spins.", "The band gap is indirect, from a point near k = (0.37, 0.37, 0) to a point near k = (0.14, 0.11, 0.01). The least direct gap lies at a point near k = (0.31, 0.28, 0). Here k is in the reciprocal axes of the conventional cell.", "Without spin–orbit coupling, a narrow gap in r²SCAN of a compound of Sb, Te, Hg or Tl can be too wide as well as too narrow."]}, "run_times": {"relaxation_and_ground_state": ["The learned potential PET-MAD, first guess at the structure, which DFT may not use (12 atoms): 9 s on 4 vCPUs (AMD EPYC).", "r²SCAN single point, 4 runs (12 atoms): from 7 s (54 k-points) to 13 s (250 k-points) on 4 vCPUs (AMD EPYC), summing to 42 s.", "r²SCAN relaxation, 2 runs (12 atoms): 9 s (5×5×5 k-mesh, 2 steps) and 14 s (54 k-points, 5 steps) on 4 vCPUs (AMD EPYC).", "r²SCAN single point with band energies, 4 runs (12 atoms, 5×5×5 k-mesh): from 16 s (bands at 33 k-points) to 23 s (bands at 49 k-points) on 4 vCPUs (AMD EPYC), summing to 79 s.", "r²SCAN+SOC single point with band energies, 2 runs (12 atoms, 54 k-points, bands at 13 k-points): 8 to 9 s each on 16 vCPUs (AMD EPYC).", "Together these used 15 vCPU-minutes."]}}